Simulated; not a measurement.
{"material": "amorphous Si₃₇Hf₃₄Al₂₉ oxide", "family": "amorphous high-κ oxides", "design": {"base": "Hf", "second": "Al", "second_percent": 29, "third": "Si", "third_percent": 37, "fourth": null, "fourth_percent": 0, "nitrogen": 0}, "nominal_atomic_percent": {"Al": 10.16, "Hf": 11.91, "O": 64.97, "Si": 12.96}, "method": "One cell of this glass, which learned potentials quenched from the melt and DFT then relaxed. One cell's values scatter about the glass's. Springs kept the hot anions from pairing. So fast a quench leaves more disorder than a real glass has, and the composition may really crystallise or unmix. VASP then calculated the cells in r²SCAN+rVV10 at one k-point, without spin. A cell counts as relaxed if no force is over 0.15 eV/Å. A learned potential proposes how the ions follow a strain or a field, and directions in which it slides are pinned. That can leave one cell's modulus a fifth too high. The moduli are Voigt's averages, an upper bound. Neighbours are counted within 1.32 times the cation's usual distance to its three nearest anions, and their means are over the cations. The mean bond length averages each kind of bond's median. The formation energy is from the elements' crystals and molecules, whose runs had their own cutoff and k-meshes, with no correction. The electrons' responses are plain r²SCAN's. The spectrum is of independent electrons on a finer mesh, with the empty bands raised by HSE06's shift. Tauc's line is fitted where α is 30,000 to 200,000 per cm, and no gap is given where it ends well below the cells' lowest transitions. The index is at 633 nm, from ε∞ in a finite field, with that spectrum's dispersion.", "check_against_measurements": {"summary": "Against measurements on dense films and bulk glasses of oxides and oxynitrides, this method's mean error, and its root-mean-square error in a change, were: density 1% low and 5% (45 cases); Young's modulus 18% low and 21% (29 cases); index 1% high and 3% (34 cases); dielectric constant κ 3% low and 37% (76 cases); Tauc gap 13% low and 23% (31 cases, and 1 with no value). Over amorphous materials of all sorts, they were 1% high and 2% for 50 bond lengths, and 1% high and 13% for 53 coordination numbers. No formation energy or thermal conductivity was compared.", "properties": {"density": {"bar": "met", "least_change_taken_as_resolved": "12%"}, "Young's modulus": {"bar": "missed, with an error in a change of 21% (23% among films), against a bar of 11% and 64% for predicting no change", "least_change_taken_as_resolved": "26%"}, "refractive index": {"bar": "missed, with an error in a change of 4.1% among films, against a bar of 3.5% and 19% for predicting no change", "least_change_taken_as_resolved": "7%"}, "dielectric constant κ": {"bar": "missed, with an error in a change of 37% (45% among films), against a bar of 15% and 90% for predicting no change", "least_change_taken_as_resolved": "57%"}, "Tauc gap": {"bar": "missed, with an error in a change of 23%, against a bar of 9% and 39% for predicting no change", "least_change_taken_as_resolved": "26%"}, "mean bond length": {"bar": "missed, with an error in a change of 2.7% among films, against a bar of 2% and 22% for predicting no change", "least_change_taken_as_resolved": "4%"}, "mean coordination number": {"bar": "missed, with an error in a change of 13% (15% among films), against a bar of 10% and 69% for predicting no change", "least_change_taken_as_resolved": "17%"}}}, "atoms_in_the_cell": {"Al": 10, "Hf": 12, "O": 65, "Si": 13}, "density_g_per_cm3": 4.96, "youngs_modulus_gpa": 112.121, "mean_coordination": 4.857, "mean_bond_length_angstrom": 1.881, "formation_energy_ev_per_atom": -3.252, "bulk_modulus_gpa": 89.914, "shear_modulus_gpa": 43.385, "failures": [], "structure_from_the_learned_potential": {"cubic_cell_side_angstrom": 10.872, "positions_angstrom": {"Al": [[6.959, 7.339, 0.324], [3.95, 7.724, 0.249], [7.119, 2.97, 9.088], [0.172, 4.099, 7.573], [8.748, 5.606, 3.594], [1.606, 0.932, 0.065], [8.37, 4.323, 6.412], [8.111, 0.358, 5.484], [0.05, 3.077, 10.081], [0.317, 0.769, 5.665]], "Hf": [[5.833, 2.069, 6.479], [1.872, 6.01, 9.781], [6.769, 9.439, 8.033], [10.458, 8.455, 4.286], [7.137, 1.322, 0.611], [9.858, 8.258, 9.327], [9.682, 0.788, 8.568], [2.945, 7.628, 4.313], [0.667, 6.98, 1.672], [6.769, 8.666, 4.033], [5.623, 5.915, 5.309], [6.867, 3.377, 3.641]], "O": [[0.087, 9.832, 8.463], [1.287, 7.272, 5.566], [3.81, 4.312, 1.303], [0.355, 9.769, 5.745], [7.192, 8.426, 2.005], [6.292, 7.658, 9.453], [5.384, 2.598, 8.683], [1.337, 8.213, 3.18], [5.246, 6.642, 0.989], [3.403, 0.929, 3.443], [8.519, 4.183, 4.655], [10.234, 6.405, 3.176], [8.129, 4.491, 2.268], [0.594, 7.21, 8.394], [3.285, 6.502, 2.647], [2.249, 7.478, 0.407], [5.069, 6.889, 7.102], [8.51, 9.926, 8.792], [9.794, 5.033, 6.958], [7.369, 6.637, 4.097], [5.418, 0.782, 0.023], [3.218, 9.541, 4.776], [0.789, 1.281, 4.15], [2.001, 3.012, 2.658], [2.288, 8.822, 7.379], [6.56, 2.097, 2.271], [1.453, 3.933, 6.371], [4.42, 0.938, 5.79], [1.687, 2.761, 0.115], [7.945, 5.928, 0.151], [8.026, 1.509, 9.533], [5.496, 4.987, 3.2], [8.444, 8.485, 10.87], [3.959, 3.868, 7.153], [5.807, 3.811, 5.376], [10.351, 2.669, 8.333], [7.354, 5.794, 6.522], [7.551, 3.149, 7.412], [1.484, 0.534, 1.723], [0.006, 1.128, 10.179], [5.613, 10.265, 4.016], [9.461, 7.359, 5.569], [7.121, 3.457, 10.811], [7.206, 1.763, 4.915], [1.359, 5.136, 0.973], [9.901, 8.806, 2.266], [3.211, 4.403, 9.607], [9.571, 0.9, 6.361], [8.333, 10.787, 1.306], [5.028, 7.612, 4.377], [0.619, 4.583, 9.225], [4.556, 9.29, 0.352], [3.475, 5.606, 5.229], [9.654, 3.724, 0.233], [8.626, 7.402, 8.115], [5.627, 5.095, 8.93], [8.525, 9.811, 4.453], [5.115, 10.155, 8.785], [1.395, 0.688, 7.072], [2.472, 6.015, 7.54], [7.136, 8.378, 6.261], [6.938, 0.22, 6.857], [3.831, 7.011, 9.478], [10.698, 7.139, 10.781], [2.915, 0.213, 10.071]], "Si": [[1.605, 7.348, 7.14], [8.566, 9.219, 1.457], [1.907, 1.398, 3.002], [4.156, 10.833, 4.506], [2.792, 4.774, 6.448], [4.445, 3.959, 8.726], [5.219, 6.671, 8.676], [8.279, 4.448, 0.62], [2.254, 3.795, 1.276], [8.246, 7.163, 6.578], [4.493, 5.573, 2.078], [1.174, 9.982, 7.233], [4.43, 10.556, 10.222]]}}, "structure_relaxed_by_dft": {"cubic_cell_side_angstrom": 10.852, "positions_angstrom": {"Al": [[6.948, 7.316, 0.321], [3.941, 7.721, 0.258], [7.088, 2.959, 9.086], [0.16, 4.104, 7.558], [8.756, 5.582, 3.596], [1.597, 0.929, 0.049], [8.351, 4.313, 6.416], [8.101, 0.351, 5.47], [0.044, 3.06, 10.046], [0.333, 0.78, 5.657]], "Hf": [[5.823, 2.064, 6.483], [1.835, 6.021, 9.776], [6.757, 9.395, 8.008], [10.445, 8.451, 4.286], [7.128, 1.313, 0.613], [9.833, 8.246, 9.287], [9.647, 0.784, 8.539], [2.946, 7.614, 4.291], [0.655, 7.007, 1.672], [6.761, 8.642, 4.026], [5.613, 5.9, 5.3], [6.869, 3.37, 3.642]], "O": [[0.087, 9.824, 8.441], [1.292, 7.261, 5.545], [3.81, 4.295, 1.288], [0.378, 9.763, 5.739], [7.189, 8.394, 1.996], [6.266, 7.646, 9.454], [5.361, 2.583, 8.674], [1.346, 8.229, 3.173], [5.24, 6.631, 0.986], [3.403, 0.931, 3.433], [8.519, 4.17, 4.666], [10.237, 6.396, 3.2], [8.135, 4.472, 2.274], [0.558, 7.2, 8.345], [3.278, 6.481, 2.636], [2.243, 7.483, 0.424], [5.059, 6.893, 7.095], [8.488, 9.907, 8.784], [9.759, 5.054, 6.971], [7.384, 6.618, 4.098], [5.396, 0.806, 0.018], [3.224, 9.52, 4.784], [0.785, 1.28, 4.132], [1.994, 3.007, 2.636], [2.297, 8.803, 7.384], [6.567, 2.079, 2.28], [1.432, 3.934, 6.35], [4.408, 0.937, 5.789], [1.678, 2.754, 0.099], [7.94, 5.911, 0.157], [7.999, 1.502, 9.522], [5.493, 4.972, 3.192], [8.437, 8.451, 10.838], [3.947, 3.865, 7.142], [5.802, 3.805, 5.374], [10.322, 2.665, 8.297], [7.329, 5.774, 6.51], [7.535, 3.144, 7.416], [1.488, 0.521, 1.707], [10.85, 1.122, 10.146], [5.617, 10.25, 4.016], [9.465, 7.375, 5.596], [7.094, 3.451, 10.805], [7.201, 1.764, 4.919], [1.35, 5.138, 0.968], [9.906, 8.752, 2.232], [3.183, 4.401, 9.599], [9.561, 0.892, 6.353], [8.329, 10.754, 1.297], [5.029, 7.589, 4.346], [0.608, 4.575, 9.207], [4.546, 9.288, 0.367], [3.469, 5.6, 5.219], [9.631, 3.691, 0.23], [8.543, 7.408, 8.11], [5.601, 5.083, 8.919], [8.539, 9.788, 4.436], [5.118, 10.13, 8.774], [1.418, 0.705, 7.061], [2.459, 6.005, 7.531], [7.11, 8.356, 6.215], [6.935, 0.209, 6.845], [3.804, 7.002, 9.472], [10.706, 7.123, 10.727], [2.9, 0.206, 10.027]], "Si": [[1.599, 7.339, 7.12], [8.56, 9.184, 1.442], [1.907, 1.394, 2.984], [4.155, 10.816, 4.501], [2.779, 4.768, 6.435], [4.417, 3.944, 8.724], [5.195, 6.662, 8.67], [8.267, 4.43, 0.626], [2.246, 3.795, 1.254], [8.223, 7.143, 6.56], [4.492, 5.555, 2.067], [1.196, 9.978, 7.229], [4.419, 10.544, 10.2]]}}, "run_times": ["melt and quench on the learned potential PET-MAD-S 1.6 (with VASP's single points, to correct its pressure), 6 runs (100 atoms): 3,083 to 7,931 s each on 4 vCPUs (AMD EPYC, Intel Xeon).", "r²SCAN+rVV10 relaxation in VASP, 6 runs (100 atoms): 306 to 965 s each on 16 vCPUs (AMD EPYC, Intel Xeon).", "r²SCAN response to a field in VASP, 4 runs (100 atoms): 1,214 to 2,269 s each on 16 vCPUs (AMD EPYC).", "r²SCAN+rVV10 force constants in VASP, 4 runs (100 atoms): 539 to 1,454 s each on 16 vCPUs (AMD EPYC).", "r²SCAN+rVV10 elastic constants in VASP, 5 runs (100 atoms): 689 to 1,258 s each on 16 vCPUs (AMD EPYC, Intel Xeon).", "HSE06 levels in VASP, 4 runs (100 atoms): 107 to 260 s each on 16 vCPUs (AMD EPYC, Intel Xeon).", "r²SCAN optical spectrum in VASP, 4 runs (100 atoms): 483 to 681 s each on 16 vCPUs (AMD EPYC).", "r²SCAN+rVV10 elastic constants in VASP, with no result: 2,049 s on 16 vCPUs (AMD EPYC)."]}